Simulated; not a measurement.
{"series": "On chlorinated monoclinic HfO₂(-111), with 9.2 Cl per nm², one Hf atom takes one OH after another", "what_changes": "their number", "about": "These values are gathered from the members' own records, and the series may have further members that aren't given here. A pair of members is compared in the methods that have both. The methods disagree on it if two put it in opposite orders, each by more than any stated margin, and it's otherwise too close to tell if one is within that margin. Signs are counted likewise. A percentage is null where the mean size is within the margin. Agreement between methods doesn't show that they're right.", "quantities": [{"quantity": "the energy to take up the last ligand from its acid, in eV", "methods_and_checks": ["A model of a step in thermal atomic layer etching. Materials and reagents are varied systematically, so this pair needn't be a known or workable etch. Each value is the energy of its equation's right side less the left, so a large positive one is a very unfavourable step. What isn't in square brackets is a gas. Each gas is the one written molecule, though some would condense or form dimers, as those of Al and Ga do strongly. Plane-wave PAW DFT, with no zero-point terms. Learned potentials proposed the structures, r²SCAN+rVV10 converged them, and any other method is a single point on those. RPBE has no dispersion term, so can put a state that dispersion binds, as it does a large adsorbed molecule, far too high. This sort missed our check against the temperatures at which chlorosilanes and TiCl₄ begin to etch fluoride powders, which tests only an order. Over 17 cases, the energy of an atom's whole removal from one flat face in r²SCAN+rVV10 put 28 of 38 like pairs (74%) in the measured order, where the mark was 75% and chance gives 50%. Those cases rest on seven slabs, and no other ligand or sort of surface was tested. With two or more ligands on the atom, one search alone can miss a far lower form. "], "members": [{"member": "1", "note": "[surface] + H₂O → [Hf with 1 OH] + HCl. It starts from a rebuilt surface, 0.76 eV below the prepared one in r²SCAN+rVV10, in which the Hf atom has already come out onto the surface, 3.2 Å from its site, and has 5 Cl and 1 O as neighbours. Some O and Cl have also changed sites. With 1 OH, 2 of the surface's own O have changed site. That state's energy includes this, on which the methods can differ much. With 1 OH, the Hf atom has sunk back towards the slab, which undoes part of the rebuilding. By a learned potential, the surface with 1 OH on its Hf atom and 1 Cl fewer is metastable by about 0.6 eV. Its own record lists a doubt.", "HSE06-D3(BJ)": -0.28, "rev-vdW-DF2": 0.01, "RPBE": 1.22, "ωB97M-V": -0.38}, {"member": "2", "note": "[Hf with 1 OH] + H₂O → [Hf with 2 OH] + HCl. It starts from a rebuilt surface, 0.76 eV below the prepared one in r²SCAN+rVV10, in which the Hf atom has already come out onto the surface, 3.2 Å from its site, and has 5 Cl and 1 O as neighbours. Some O and Cl have also changed sites. With 1 OH, 2 of the surface's own O have changed site. That state's energy includes this, on which the methods can differ much. With 1 OH, the Hf atom has sunk back towards the slab, which undoes part of the rebuilding. With 2 OH, 1 OH lies under the surface, and no way there was calculated. So that state's energy isn't that of binding on top. With 2 OH, 1 of the surface's own O has changed site. That state's energy includes this, on which the methods can differ much. With 2 OH, the Hf atom has sunk back towards the slab, which undoes part of the rebuilding. By a learned potential, the surface with 1 OH on its Hf atom and 1 Cl fewer is metastable by about 0.6 eV. Its own record lists a doubt.", "r²SCAN+rVV10": -0.3, "HSE06-D3(BJ)": -0.1, "rev-vdW-DF2": -0.28, "ωB97M-V": -0.22}, {"member": "3", "note": "[Hf with 2 OH] + H₂O → [Hf with 3 OH] + HCl. It starts from a rebuilt surface, 0.76 eV below the prepared one in r²SCAN+rVV10, in which the Hf atom has already come out onto the surface, 3.2 Å from its site, and has 5 Cl and 1 O as neighbours. Some O and Cl have also changed sites. With 2 OH, 1 OH lies under the surface, and no way there was calculated. So that state's energy isn't that of binding on top. With 2 OH, 1 of the surface's own O has changed site. That state's energy includes this, on which the methods can differ much. With 2 OH, the Hf atom has sunk back towards the slab, which undoes part of the rebuilding. With 3 OH, 1 OH lies under the surface, and no way there was calculated. So that state's energy isn't that of binding on top. With 3 OH, 1 of the surface's own O has changed site. That state's energy includes this, on which the methods can differ much. With 3 OH, the Hf atom has sunk back towards the slab, which undoes part of the rebuilding. By a learned potential, the surface with 2 OH on its Hf atom and 2 Cl fewer is metastable by about 0.2 eV. Its own record lists a doubt.", "r²SCAN+rVV10": -1.07, "HSE06-D3(BJ)": -0.89, "rev-vdW-DF2": -1.03, "ωB97M-V": -1.14}, {"member": "4", "note": "[Hf with 3 OH] + H₂O → [Hf with 4 OH] + HCl. It starts from a rebuilt surface, 0.76 eV below the prepared one in r²SCAN+rVV10, in which the Hf atom has already come out onto the surface, 3.2 Å from its site, and has 5 Cl and 1 O as neighbours. Some O and Cl have also changed sites. With 3 OH, 1 OH lies under the surface, and no way there was calculated. So that state's energy isn't that of binding on top. With 3 OH, 1 of the surface's own O has changed site. That state's energy includes this, on which the methods can differ much. With 3 OH, the Hf atom has sunk back towards the slab, which undoes part of the rebuilding. With 4 OH, 1 OH lies under the surface, and no way there was calculated. So that state's energy isn't that of binding on top. With 4 OH, 1 of the surface's own O has changed site. That state's energy includes this, on which the methods can differ much. With 4 OH, the Hf atom has sunk back towards the slab, which undoes part of the rebuilding. Its own record lists a doubt.", "r²SCAN+rVV10": -0.36, "HSE06-D3(BJ)": -0.22, "rev-vdW-DF2": -0.36, "RPBE": -0.43, "ωB97M-V": -0.35}]}, {"quantity": "the energy for the atom to leave with its ligands, in eV", "methods_and_checks": ["A model of a step in thermal atomic layer etching. Materials and reagents are varied systematically, so this pair needn't be a known or workable etch. Each value is the energy of its equation's right side less the left, so a large positive one is a very unfavourable step. What isn't in square brackets is a gas. Each gas is the one written molecule, though some would condense or form dimers, as those of Al and Ga do strongly. Plane-wave PAW DFT, with no zero-point terms. Learned potentials proposed the structures, r²SCAN+rVV10 converged them, and any other method is a single point on those. RPBE has no dispersion term, so can put a state that dispersion binds, as it does a large adsorbed molecule, far too high. This sort missed our check against the temperatures at which chlorosilanes and TiCl₄ begin to etch fluoride powders, which tests only an order. Over 17 cases, the energy of an atom's whole removal from one flat face in r²SCAN+rVV10 put 28 of 38 like pairs (74%) in the measured order, where the mark was 75% and chance gives 50%. Those cases rest on seven slabs, and no other ligand or sort of surface was tested. With two or more ligands on the atom, one search alone can miss a far lower form. "], "members": [{"member": "1", "note": "[Hf with 1 OH] → [vacancy] + HfCl₃(OH). It starts from a rebuilt surface, 0.76 eV below the prepared one in r²SCAN+rVV10, in which the Hf atom has already come out onto the surface, 3.2 Å from its site, and has 5 Cl and 1 O as neighbours. Some O and Cl have also changed sites. With 1 OH, 2 of the surface's own O have changed site. That state's energy includes this, on which the methods can differ much. With 1 OH, the Hf atom has sunk back towards the slab, which undoes part of the rebuilding. Around the vacancy, 1 of the surface's own O has changed site. That state's energy includes this, on which the methods can differ much. By a learned potential, the surface with 1 OH on its Hf atom and 1 Cl fewer is metastable by about 0.6 eV. Its own record lists a doubt.", "r²SCAN+rVV10": 2.83, "HSE06-D3(BJ)": 3.07, "rev-vdW-DF2": 2.05, "ωB97M-V": 3.08}, {"member": "2", "note": "[Hf with 2 OH] → [vacancy] + HfCl₂(OH)₂. It starts from a rebuilt surface, 0.76 eV below the prepared one in r²SCAN+rVV10, in which the Hf atom has already come out onto the surface, 3.2 Å from its site, and has 5 Cl and 1 O as neighbours. Some O and Cl have also changed sites. With 2 OH, 1 OH lies under the surface, and no way there was calculated. So that state's energy isn't that of binding on top. With 2 OH, 1 of the surface's own O has changed site. That state's energy includes this, on which the methods can differ much. With 2 OH, the Hf atom has sunk back towards the slab, which undoes part of the rebuilding. Around the vacancy, 1 of the surface's own O has changed site. That state's energy includes this, on which the methods can differ much. By a learned potential, the surface with 2 OH on its Hf atom and 2 Cl fewer is metastable by about 0.2 eV. Its own record lists a doubt.", "r²SCAN+rVV10": 3.45, "HSE06-D3(BJ)": 3.52, "rev-vdW-DF2": 2.63, "ωB97M-V": 3.57}, {"member": "3", "note": "[Hf with 3 OH] → [vacancy] + HfCl(OH)₃. It starts from a rebuilt surface, 0.76 eV below the prepared one in r²SCAN+rVV10, in which the Hf atom has already come out onto the surface, 3.2 Å from its site, and has 5 Cl and 1 O as neighbours. Some O and Cl have also changed sites. With 3 OH, 1 OH lies under the surface, and no way there was calculated. So that state's energy isn't that of binding on top. With 3 OH, 1 of the surface's own O has changed site. That state's energy includes this, on which the methods can differ much. With 3 OH, the Hf atom has sunk back towards the slab, which undoes part of the rebuilding. Around the vacancy, 1 of the surface's own O has changed site. That state's energy includes this, on which the methods can differ much. Its own record lists a doubt.", "r²SCAN+rVV10": 4.93, "HSE06-D3(BJ)": 4.86, "rev-vdW-DF2": 4.02, "RPBE": 1.31, "ωB97M-V": 5.11}, {"member": "4", "note": "[Hf with 4 OH] → [vacancy] + Hf(OH)₄. It starts from a rebuilt surface, 0.76 eV below the prepared one in r²SCAN+rVV10, in which the Hf atom has already come out onto the surface, 3.2 Å from its site, and has 5 Cl and 1 O as neighbours. Some O and Cl have also changed sites. With 4 OH, 1 OH lies under the surface, and no way there was calculated. So that state's energy isn't that of binding on top. With 4 OH, 1 of the surface's own O has changed site. That state's energy includes this, on which the methods can differ much. With 4 OH, the Hf atom has sunk back towards the slab, which undoes part of the rebuilding. Around the vacancy, 1 of the surface's own O has changed site. That state's energy includes this, on which the methods can differ much. Its own record lists a doubt.", "r²SCAN+rVV10": 5.83, "HSE06-D3(BJ)": 5.64, "rev-vdW-DF2": 4.87, "RPBE": 2.26, "ωB97M-V": 5.96}]}, {"quantity": "the energy of the whole removal from this site, in eV", "methods_and_checks": ["A model of a step in thermal atomic layer etching. Materials and reagents are varied systematically, so this pair needn't be a known or workable etch. Each value is the energy of its equation's right side less the left, so a large positive one is a very unfavourable step. What isn't in square brackets is a gas. Each gas is the one written molecule, though some would condense or form dimers, as those of Al and Ga do strongly. Plane-wave PAW DFT, with no zero-point terms. Learned potentials proposed the structures, r²SCAN+rVV10 converged them, and any other method is a single point on those. RPBE has no dispersion term, so can put a state that dispersion binds, as it does a large adsorbed molecule, far too high. This sort missed our check against the temperatures at which chlorosilanes and TiCl₄ begin to etch fluoride powders, which tests only an order. Over 17 cases, the energy of an atom's whole removal from one flat face in r²SCAN+rVV10 put 28 of 38 like pairs (74%) in the measured order, where the mark was 75% and chance gives 50%. Those cases rest on seven slabs, and no other ligand or sort of surface was tested. With two or more ligands on the atom, one search alone can miss a far lower form. "], "members": [{"member": "1", "note": "[surface] + H₂O → [vacancy] + HfCl₃(OH) + HCl. It starts from a rebuilt surface, 0.76 eV below the prepared one in r²SCAN+rVV10, in which the Hf atom has already come out onto the surface, 3.2 Å from its site, and has 5 Cl and 1 O as neighbours. Some O and Cl have also changed sites. Around the vacancy, 1 of the surface's own O has changed site. That state's energy includes this, on which the methods can differ much. Its own record lists a doubt.", "r²SCAN+rVV10": 2.51, "HSE06-D3(BJ)": 2.79, "rev-vdW-DF2": 2.06, "ωB97M-V": 2.7}, {"member": "2", "note": "[surface] + 2 H₂O → [vacancy] + HfCl₂(OH)₂ + 2 HCl. It starts from a rebuilt surface, 0.76 eV below the prepared one in r²SCAN+rVV10, in which the Hf atom has already come out onto the surface, 3.2 Å from its site, and has 5 Cl and 1 O as neighbours. Some O and Cl have also changed sites. Around the vacancy, 1 of the surface's own O has changed site. That state's energy includes this, on which the methods can differ much. Its own record lists a doubt.", "r²SCAN+rVV10": 2.83, "HSE06-D3(BJ)": 3.15, "rev-vdW-DF2": 2.35, "ωB97M-V": 2.98}, {"member": "3", "note": "[surface] + 3 H₂O → [vacancy] + HfCl(OH)₃ + 3 HCl. It starts from a rebuilt surface, 0.76 eV below the prepared one in r²SCAN+rVV10, in which the Hf atom has already come out onto the surface, 3.2 Å from its site, and has 5 Cl and 1 O as neighbours. Some O and Cl have also changed sites. Around the vacancy, 1 of the surface's own O has changed site. That state's energy includes this, on which the methods can differ much. Its own record lists a doubt.", "r²SCAN+rVV10": 3.24, "HSE06-D3(BJ)": 3.59, "rev-vdW-DF2": 2.71, "ωB97M-V": 3.37}, {"member": "4", "note": "[surface] + 4 H₂O → [vacancy] + Hf(OH)₄ + 4 HCl. It starts from a rebuilt surface, 0.76 eV below the prepared one in r²SCAN+rVV10, in which the Hf atom has already come out onto the surface, 3.2 Å from its site, and has 5 Cl and 1 O as neighbours. Some O and Cl have also changed sites. Around the vacancy, 1 of the surface's own O has changed site. That state's energy includes this, on which the methods can differ much. Its own record lists a doubt.", "r²SCAN+rVV10": 3.77, "HSE06-D3(BJ)": 4.15, "rev-vdW-DF2": 3.2, "RPBE": 1.5, "ωB97M-V": 3.88}]}]}